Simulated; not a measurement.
{"formula": "Sr3W2O9", "space_group": "C2/c", "property": "large polarons", "method": {"name": "r²SCAN, by Fröhlich's model and Feynman's solution of it, from the band masses, the Born charges and the vibrations at Γ", "program": "dft", "known_error": "In our tests on six simple semiconductors and halides, the electrons' coupling lay within 20% of the value that follows from measurements in five (listed by Devreese, arXiv:cond-mat/0004497) and was half of it in CuCl (whose measured phonon we took from memory), and holes, edges of d or f bands and compounds of Pb, Bi or Po weren't tested."}, "notes": ["Spin–orbit coupling is left out. Where the edge is made of the p, d or f levels of W, it can change a mass severalfold, and the other values change with the mass.", "Masses are in electron masses, at the polar phonons' energy from each band edge, and α is the Fröhlich coupling. The model leaves out short-range forces, which can trap a carrier whatever its α.", "Here k is in the reciprocal vectors of the cell that is given.", "The remaining notes are on the crystal's structure and ground state.", "The measured crystal that matches it was made under high pressure, and may be only metastable at normal pressure.", "In a wide-gap oxide of Ti, V, Nb, Ta, Mo or W, the gap in r²SCAN is typically 0 to 15% below the measured edge of absorption, by our tests."], "caution": "Some of these results are doubtful; see the notes after them.", "structure": {"cell": {"a": 9.666, "b": 5.586, "c": 13.779, "beta": 103.15}, "sites": [["Sr", "4e", 0, 0.2403, 0.25], ["Sr", "8f", 0.1035, 0.2518, 0.5629], ["W", "8f", 0.1988, 0.2594, 0.844], ["O", "4e", 0, 0.7462, 0.25], ["O", "8f", 0.1163, 0.2059, 0.0906], ["O", "8f", 0.1203, 0.4832, 0.9125], ["O", "8f", 0.1579, 0.0071, 0.406], ["O", "8f", 0.2443, 0.4284, 0.2616]], "relaxed_in": "r²SCAN", "starting_structure": "a measured one from the Crystallography Open Database"}, "values": {"electron_frohlich_coupling": 3.72, "electron_polaron_binding_meV": 227, "electron_polaron_mass_m_e": 2.9, "hole_frohlich_coupling": 6.64, "hole_polaron_binding_meV": null, "hole_polaron_mass_m_e": null, "mean_longitudinal_polar_phonon_meV": 58}, "ground_state": {"method": "r²SCAN", "program": "dft", "energy_above_hull_meV_per_atom": 17, "magnetic_order": "none"}, "notes_on_the_results": {"notes": ["ε∞ is 4.30 and ε₀ is 46.0, and 1/ε∞ − 1/ε₀, as a mean over directions, is 0.209. The longitudinal polar modes that screen most lie between 30 and 102 meV. One mean stands for them only roughly.", "Electrons, at Γ: the conductivity mass is 1.2, and α uses ⟨√m⟩² = 1.2. Summed over the polar modes, α is 3.72, and with a mean phonon of 58 meV the length √(ħ/2mω) is 7.3 Å. The polaron is bound by 227 meV, and its mass is 2.9.", "Holes, at a point near k = (0, 0.2, 0): the conductivity mass is 3.5, and α uses ⟨√m⟩² = 4.0. Summed over the polar modes, α is 6.64, and with a mean phonon of 58 meV the length √(ħ/2mω) is 4.1 Å. The polaron is bound by 441 meV, and its mass is 74. With the band's anisotropy, the coupling is taken to add to the polaron's mass as α = 7.48 would in a round band. By direction and band, the masses run from about 1.8 to 7.0 or more, so one mass stands for them only roughly. The polaron's binding and mass count as no value, since so strongly coupled a carrier may well trap itself and hop, which a large polaron's model doesn't describe."]}, "run_times": {"this_property": ["r²SCAN DFPT Γ-point phonons, permittivity and Born charges with their ground state (28 atoms, 30 k-points, 72-point k-mesh for the field's response in a reduced basis): 11 min on 16 vCPUs (AMD EPYC).", "r²SCAN single point with band energies, 4 runs (28 atoms, 30 k-points): from 9 s (bands at 15 k-points) to 32 s (bands at 196 k-points) on 16 vCPUs, summing to 65 s.", "Together these used 3.2 vCPU-hours."]}}